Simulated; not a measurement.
{"formula": "Rb4CaPu3O8", "space_group": "R-3m", "property": "relaxed structure and formation energy", "method": {"name": "r²SCAN+U (U = 1 eV on Pu)", "program": "dft", "known_error": "On 18 oxides and halides of Np and Pu in our tests, each left out of the fit of its elements' energies, it missed measured formation enthalpies by 0.04 eV per atom on average, but, partly against estimated enthalpies, it put some halides 0.05 to 0.27 too low."}, "notes": ["A learned potential took the relaxation's first steps, and DFT finished it. No distortion of lower symmetry was looked for, except any that an order of spins or orbitals brings, so the crystal may be unstable against one.", "The values with spin–orbit coupling rest on a further run, with no atom moved and the spins started along c. All the others leave it out.", "The hull is built from a list of measured and predicted phases of these elements, in the same method. Most of those were relaxed by a learned potential and then loosely by DFT, which in a few left the potential's cell as it was.", "The energies of the metals with a U, and of O₂, F₂ and Cl₂, each have a shift that is fitted to measured formation enthalpies.", "The density takes Pu's mass number as 244.", "The states at the Fermi level are averaged over about 0.1 eV.", "A label such as Rb1 counts that element's sites, in the structure's order.", "The formation energy is relative to bcc Rb, fcc Ca, Pu's fitted energy and O₂'s fitted energy.", "Our list of phases has no other structure of this formula, so none was compared.", "The moments on plutonium are the spins alone, without the orbital moment, which opposes the spin and is usually as large or larger. The real moments on plutonium, and their order, may be quite different, or they may vanish.", "Plutonium has no stable isotope, so this crystal is radioactive.", "The formation energy isn't corrected for spin–orbit coupling.", "r²SCAN+U can choose the wrong magnetic order, or give one to a crystal that really has none."], "caution": "Some of these results are doubtful; see the notes after them.", "structure": {"cell": {"a": 7.165, "c": 19.487}, "sites": [["Rb", "3a", 0, 0, 0], ["Rb", "9e", 0.5, 0, 0], ["Ca", "3b", 0, 0, 0.5], ["Pu", "9d", 0.5, 0, 0.5], ["O", "6c", 0, 0, 0.2265], ["O", "18h", 0.1604, 0.8396, 0.1073]], "relaxed_in": "r²SCAN+U (U = 1 eV on Pu)", "before_relaxation": {"source": "a calculated one from the Alexandria database", "space_group": "R-3m", "cell": {"a": 7.158, "c": 19.627}, "sites": [["Rb", "3a", 0, 0, 0], ["Rb", "9e", 0.5, 0, 0], ["Ca", "3b", 0, 0, 0.5], ["Pu", "9d", 0.5, 0, 0.5], ["O", "6c", 0, 0, 0.2265], ["O", "18h", 0.1597, 0.8403, 0.1086]]}}, "values": {"formation_energy_eV_per_atom": -2.734, "energy_above_hull_meV_per_atom": 0, "band_gap_eV": 0.0, "states_at_fermi_level_per_eV_per_atom": 0.28, "unenhanced_sommerfeld_coefficient_mJ_per_K2_per_mol_of_atoms": 0.65, "density_g_per_cm3": 7.14, "volume_Å3_per_atom": 18.05, "magnetic_order": "ferromagnetic", "kind_of_order_is_decided_in_this_method": false, "net_moment_μB_per_formula_unit": 14.0, "band_gap_with_spin_orbit_eV": 0.0, "states_at_fermi_level_with_spin_orbit_per_eV_per_atom": 0.38, "dimensions_of_bonding": 3, "is_polar": false, "nearest_neighbours_Å": {"Pu–O": 2.34, "Ca–O": 2.44, "Rb–O": 2.89}, "neighbours": {"Rb1": "6 O at 2.89 Å", "Rb2": "6 O (2 at 2.94 and 4 at 2.97 Å) [RbO₆ octahedron, angles 75 to 105°]", "Ca": "6 O at 2.44 Å [CaO₆ octahedron, angles 81 to 99°]", "Pu": "6 O (4 at 2.34 and 2 at 2.37 Å) [PuO₆ octahedron, angles 81 to 99°]", "O1": "3 Pu at 2.37 Å and 3 Rb at 2.94 Å", "O2": "2 Pu at 2.34 Å, 1 Ca at 2.44 Å and 3 Rb (1 at 2.89 and 2 at 2.97 Å)"}, "shortest_distances_of_other_pairs_Å": {"Rb–Rb": 3.58, "Ca–Pu": 3.58, "Pu–Pu": 3.58, "Rb–Ca": 3.85, "Rb–Pu": 3.85}, "lowest_mixture_of_other_formulas": [{"formula": "Rb2CaPuO4", "space_group": "P2/m", "share_of_atoms": 0.5, "formation_energy_eV_per_atom": -2.718, "structure_is_from": "Alexandria"}, {"formula": "RbPu2O4", "space_group": "Pnma", "share_of_atoms": 0.438, "formation_energy_eV_per_atom": -3.103, "structure_is_by_analogy": true}, {"formula": "Rb", "share_of_atoms": 0.062}], "energy_above_that_mixture_meV_per_atom": -17}, "notes_on_the_results": {"notes": ["Through its 6 O, Ca shares edges with 6 Pu. Through its 6 O, Pu shares edges with 2 Ca and 4 Pu. That count leaves out Rb.", "The magnetic order is undecided, since the lowest states are too close to rank with confidence.", "An order of the f orbitals strains the crystal by up to 0.2%, which is averaged out in the structure that is given.", "Occupations of the f shells' natural orbitals, out of 1 for each spin, with U = 1 eV on Pu: Pu, majority 0.99 × 3, 0.98, 0.71, 0.12, 0.10 and minority 0.08, 0.06, 0.05, 0.03, 0.02 × 2, 0.00. These 5f orbitals are found without spin–orbit coupling, which would mix them, so the real states are combinations of them.", "The electrons with a U may settle in several states, and this is the lowest that a search found in this cell. The orbitals with a U have less symmetry than the starting structure, and the atoms were free to follow.", "Its Fermi level lies about 0.3 eV above a gap of about 0.4 eV, with 2 electrons between them for every 16 atoms, and about 0.4 eV below a gap of about 0.6 eV, with 1 hole between them for every 16 atoms.", "The crystal comes out as a metal with its U, which suits insulators: a U favours moments, and an order of charges or orbitals that would open a gap can be missed."]}, "run_times": {"relaxation_and_ground_state": ["The learned potential PET-OMat, first guess at the structure, which DFT may not use (16 atoms): 9 s on 4 vCPUs (AMD EPYC).", "r²SCAN+U single point, 6 runs (16 atoms, spin-polarised): from 48 s (3×3×3 k-mesh, light settings) to 2.8 min (36 k-points) on 4 vCPUs (Intel Xeon), summing to 10 min.", "r²SCAN+U single point, 10 runs (spin-polarised, light settings): from 22 s (16 atoms, 72 k-points) to 2.9 min (64 atoms, 16 k-points) on 16 vCPUs, summing to 12 min.", "r²SCAN+U search for the lowest filling of the orbitals, 3 runs (16 atoms, 2×2×2 k-mesh, spin-polarised, light settings): 31 s to 3.1 min each on 4 vCPUs (Intel Xeon), summing to 5.2 min.", "r²SCAN+U relaxation, 5 runs (16 atoms, spin-polarised): from 3.7 min (135 k-points, 4 steps) to 18 min (800 k-points, 2 steps) on 16 vCPUs (Intel Xeon), summing to 52 min.", "r²SCAN+U relaxation (32 atoms, 400 k-points, spin-polarised, 2 steps): 13 min on 32 vCPUs (Intel Xeon).", "r²SCAN+U single point with band energies, 2 runs (16 atoms, 800 k-points, spin-polarised): 5.5 min (bands at 5 k-points) and 7.6 min (bands at 226 k-points) on 16 vCPUs (Intel Xeon).", "r²SCAN+U single point with density of states (16 atoms, 4×4×4 k-mesh, 8×8×8 k-mesh for the density of states, spin-polarised): 63 s on 16 vCPUs (Intel Xeon).", "r²SCAN+U+SOC single point with density of states (16 atoms, 4×4×4 k-mesh, 8×8×8 k-mesh for the density of states): 19 min on 16 vCPUs (Intel Xeon).", "Together these used 34 vCPU-hours."]}}